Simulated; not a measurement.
{"formula": "MnRh4Al5", "space_group": "P4/mmm", "property": "electric field gradients and quadrupole couplings", "method": {"name": "r²SCAN", "program": "dft", "known_error": "In our tests on 74 crystals, none a known magnet or with a U, 83 quadrupole couplings lay typically 10% from the measured ones, but small ones can be far off, and in four salts with nearly degenerate d orbitals Fe's Mössbauer splittings were mostly 1.6 to 3 times too large."}, "notes": ["The gradients are for atoms at rest. Vzz is the tensor's principal value of largest size. A coupling is the size of eQVzz/h, for the isotope's tabulated quadrupole moment Q (Stone, IAEA, INDC(NDS)-0833, 2021). A site's number counts its element's sites in the structure's order.", "The gradients are those of the magnetic state, whose order, uneven filling of the orbitals or slight distortion can give a site a gradient or an asymmetry that the structure's symmetry forbids. Where it makes a site's atoms differ, the largest is given. An NQR line leaves out the hyperfine field of that order, which would split it.", "The remaining notes are on the crystal's structure and ground state.", "r²SCAN can give a metal moments that are too large, or that the real one lacks, and can choose the wrong order."], "caution": "Some of these results are doubtful; see the notes after them.", "values": {"sites": {"Mn": {"Vzz_1e21_V_per_m2": 2.3, "asymmetry": 0.0, "isotope": "55Mn", "quadrupole_coupling_size_MHz": 18.4, "highest_NQR_line_MHz": 5.51}, "Rh1": {"Vzz_1e21_V_per_m2": 2.11, "asymmetry": 0.0}, "Rh2": {"Vzz_1e21_V_per_m2": 1.2, "asymmetry": 0.0}, "Al1": {"Vzz_1e21_V_per_m2": 0.03}, "Al2": {"Vzz_1e21_V_per_m2": -0.37, "asymmetry": 0.0, "Vzz_axis": "along c", "isotope": "27Al", "quadrupole_coupling_size_MHz": 1.3, "highest_NQR_line_MHz": 0.391}, "Al3": {"Vzz_1e21_V_per_m2": -0.05, "asymmetry": 0.0, "Vzz_axis": "along c", "isotope": "27Al", "quadrupole_coupling_size_MHz": 0.189, "highest_NQR_line_MHz": 0.057}}}, "structure": {"cell": {"a": 2.948, "c": 15.338}, "sites": [["Mn", "1a", 0, 0, 0], ["Rh", "2g", 0, 0, 0.2055], ["Rh", "2g", 0, 0, 0.4022], ["Al", "1d", 0.5, 0.5, 0.5], ["Al", "2h", 0.5, 0.5, 0.1056], ["Al", "2h", 0.5, 0.5, 0.3027]], "relaxed_in": "r²SCAN", "starting_structure": "a calculated one from the Alexandria database"}, "ground_state": {"method": "r²SCAN", "program": "dft", "energy_above_hull_meV_per_atom": 14, "magnetic_order": "ferromagnetic", "kind_of_order_is_decided_in_this_method": false}, "notes_on_the_results": {"notes": ["At Al1, a coarser mesh of k-points changes the gradient by 22%.", "By Löwdin's projections, Al1's p orbital along the axis of Vzz holds 0.73 electrons, and the two across it 0.72 each on average; Al2's p orbital along the axis of Vzz holds 0.81 electrons, and the two across it 0.77 each on average; Al3's p orbital along the axis of Vzz holds 0.73 electrons, and the two across it 0.72 each on average. These counts move charge from anions to cations, so they compare only between sites with like neighbours, and to about 0.03 electron. In our tests an imbalance of under 0.2 electron followed the gradient poorly.", "At Mn, Rh1 and Rh2, a coarser mesh of k-points may change the gradient by up to a quarter, or by 0.04 × 10²¹ V/m² where it is small.", "At Al1 the asymmetry comes out as 0.00, with Vzz along c, and 27Al's coupling and highest NQR line as 0.1 and 0.03 MHz. Only Vzz is given as a value, and it shows only that the gradient is near zero, since in a metal so small a one may be mostly the k-mesh's noise.", "The remaining notes are on the crystal's structure and ground state.", "The magnetic order is undecided, since the lowest states are too close to rank with confidence."]}, "run_times": {"this_property": ["r²SCAN single point with electric field gradients, 2 runs (10 atoms, spin-polarised): 32 s (1,350 k-points) and 59 s (3,136 k-points) on 16 vCPUs (AMD EPYC).", "r²SCAN single point (10 atoms, 1,024 k-points, spin-polarised): 32 s on 16 vCPUs (AMD EPYC).", "Together these used 33 vCPU-minutes."]}}